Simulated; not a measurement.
{"formula": "LaMg2H7", "space_group": "P4_12_12", "property": "band gap", "method": {"name": "HSE06, without phonons or spin–orbit coupling, but for the values that name the coupling", "program": "dft", "known_error": "In our tests on 150 semiconductors to which it gave 1 to 4 eV, HSE06 missed the measured gap by 0.3 eV on average, and was up to about 1 eV too narrow in ionic ones."}, "notes": ["HSE06's band edges were sought on its k-mesh, at points where the ground state's bands lie at or near their edges, and where its own levels pointed to a narrower gap. So a place that symmetry doesn't fix is usually taken from those bands, and is only rough.", "Coordinates of k are in the reciprocal axes of the conventional cell."], "values": {"band_gap_eV": 3.44, "gap_type": "indirect", "valence_top_at": "near k = (0, 0, 0.17)", "conduction_bottom_at": "near k = (0.39, 0.39, 0.23)", "least_direct_gap_eV": 3.75, "least_direct_gap_at": "near k = (0.31, 0.31, 0.27)", "band_gap_with_spin_orbit_eV": 3.41}, "structure": {"cell": {"a": 6.334, "c": 9.542}, "sites": [["La", "4a", 0.2285, 0.2285, 0], ["Mg", "8b", 0.023, 0.7375, 0.8993], ["H", "4a", 0.7404, 0.7404, 0], ["H", "8b", 0.0337, 0.9684, 0.3793], ["H", "8b", 0.0635, 0.434, 0.8229], ["H", "8b", 0.1655, 0.699, 0.5059]], "relaxed_in": "r²SCAN", "starting_structure": "a calculated one from the Materials Project"}, "ground_state": {"method": "r²SCAN", "program": "dft", "energy_above_hull_meV_per_atom": 0, "band_gap_eV": 2.99, "magnetic_order": "none"}, "notes_on_the_results": {"notes": ["The gap with spin–orbit coupling is HSE06's, less the 0.03 eV that the coupling takes from the gap in r²SCAN on this structure."]}, "run_times": {"this_property": ["HSE06 single point with band energies (40 atoms, 32 k-points, bands at 5 k-points): 76 s on 16 vCPUs (AMD EPYC).", "r²SCAN+SOC single point with band energies (40 atoms, 36 k-points, with a search for the band edges over many further k-points): 73 s on 16 vCPUs (AMD EPYC).", "Together these used 40 vCPU-minutes.", "Of these, the runs added for a study of the band edges with spin–orbit coupling (methods run: r²SCAN+SOC) used 19 vCPU-minutes.", "A calculation may also rest on runs that weren't added for it."]}}